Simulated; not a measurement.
{"film": "Pt", "face": "Pt(111)", "precursor": "PtF6", "co_reactants": ["Zn(C2H5)2"], "about": "A calculated cycle of thermal atomic layer deposition (ALD), in growth on one face of the film itself, so it says nothing of nucleation on another material. Its values are calculated, and use a measurement only where they say so. The precursor and the process may never have been tried, and volatility wasn't calculated. * marks an adsorbed species, (g) a gas and (s) a solid. Formulas show which atoms are joined, and no multiple bonds.", "caveat": "In rev-vdW-DF2's tests of this slab with Cl, CO and an adatom, a finer k-mesh than the energies' moved an energy of adsorption by up to 0.02 eV (1.5%), a wider cell (where the site was the same) by 0.03 eV (1.7%), and more held layers by 0.04 eV (2.7%), where the percentages are of those energies' mean size.", "series": ["Thermal ALD on Pt(111) with Zn(C2H5)2, in which the metal's precursor changes", "Thermal ALD on Pt(111) from PtF6, in which the co-reactant changes", "Thermal ALD from PtF6 and Zn(C2H5)2, in which the film or its face changes"], "conditions": "PtF6 at 10 Pa for 2 s, then Zn(C2H5)2 at 100 Pa for 10 s, each followed by 5 s in vacuum.", "method": {"slab": "The slab was cut from the crystal at rev-vdW-DF2's lattice (a = 3.954 Å), and is 6.8 Å thick, with its lowest 50% of atoms held.", "dft": "Plane-wave PAW DFT in our DFT code. Each adsorbed fragment and each step was calculated alone on a slab about 11 to 14 Å wide. Learned potentials proposed poses and paths, and rev-vdW-DF2 gave the structures and the adsorbates' harmonic vibrations. r²SCAN+rVV10, optB88-vdW and RPBE are single points on those. optB88-vdW is close kin to rev-vdW-DF2, so their agreement shows little. RPBE has no dispersion, and can leave a molecule unbound on those structures, which acts as a false barrier to its landing, so its kinetics means little for bulky precursors.", "network": "The steps were listed by rule: the loss of each ligand, the scissions of small fragments, chosen transfers of H and of ligands, and the ways to volatile products. A step outside that list may be faster. A metal complex or silane that any of our cycles doses is taken only in the pose in which it lands, even where a step makes it on the face. Some have a form that is lower by 0.2 to about 2 eV, so such a step can be far too slow. No step here joins C* to C2*, which can matter. The co-reactant by itself runs on all this cycle's steps, which depend on the precursor's ligands, so its own deposit, and whether growth counts as self-limited, can differ greatly between cycles on one face.", "rates": "Harmonic transition-state theory, on the adsorbates' own modes less a saddle's lowest, with those under 50 cm⁻¹ raised to that, and ideal gases with their full entropy. There's no tunnelling, and equivalent paths count once. Diffusion and a molecule's landing in its adsorbed state are assumed to have no barrier. An atom joins or leaves a solid, with no barrier, as a bare adatom. On a flat face a lone one usually lies well above the solid, so the last ligand may leave more easily at a real step or island. A metal atom can also do so with one of the face's O, as at a kink, and in a further run with one halogen. Either can give etching, which may or may not be real. Where DFT's layers of a compound film's own elements, or of Al or Zn, gather into islands, atoms also pass straight between those and the solids, which can speed etching as well as growth, though a step's values are a lone adatom's. Other atoms first have to leave theirs.", "simulation": "Our own mean-field rate equations, with 15 sites a nm² and nothing fitted to measurements, ran from the clean face for up to 100 cycles. Residues can go on building up for thousands, so even a growth that isn't marked as still changing may later fall, or stop. By-products never return, one with a metal, Si or B but no C or H leaves no faster than its vapour pressure in that functional allows (where it isn't also a reactant, and the calculated solids and 100 Pa of O2 can make it up; RPBE's is often many powers of ten above the others', and can give false etching), and the face keeps its structure. In a cycle, residues stay on top and block the face, and a solid that their chemical potentials favour is only noted. The precursor was also run by itself, on the steps that all its cycles on this face share, and once more with its metal's carbides, nitrides, oxides and phosphides free to grow and one atomic layer of the film within reach. Any carbon of its own can also become graphite, with no barrier, in a third such run, and in no other. In those three its own O, and its N except on a nitride, are crowded as its other fragments are. No other solid has a surface of its own, so the model can miss the growth of an oxide that ends a real window. The cycles ended sooner only where they repeated exactly, or were very slow to integrate. Any others are marked as still changing if their deposit varied by over 5% plus 0.005 atoms a nm² in the last 30, unless they swing. A swing's mean can depend on the time steps. Bare foreign adatoms that are under 1e-20 a site name no solid, unless the face also holds islands of them, or bare carbon chains.", "crowding": "A fragment's binding weakens as in DFT's layers of it, or of one with the same two or more atoms other than H, and steeply beyond the densest, which a small cell can make too sharp for a large ligand. Any other, and NH3, is raised by the layer's spreading pressure times its van der Waals footprint, and if it's volatile by at most its binding. Any attraction in DFT's layers is left out, unless single atoms gather into islands. A gas with a calculated vapour pressure counts as volatile above 1e-4 Pa, a sharp switch that can itself start or stop the growth. Only this cycle's own layers lend their curves, so another cycle on this face may crowd the same fragment differently. A molecule that may lie on top of the layer takes almost no room, so one that evaporates slowly can pile up past a layer. A metal complex's saddle is raised as its reactants are, and any other by the mean of its two sides. There are no hydrogen bonds between unlike species, so NH3 and H2O are hindered too much. In 5678 of our rev-vdW-DF2 calculations of a fragment or a saddle in a layer of another, made after this rule was chosen, the mean rise was 0.52 eV, and 0.80 eV by this rule, whose mean error was 0.50 eV (77% of the rises' mean size). 40% of those layers were of O, CO, Cl or F, and 75% on pure metals. A full layer can jam, since a step's products need their whole size in it, which can give a false lack of growth. Growth can be very sensitive to those sizes: making one residue 7% smaller cut one cycle's a hundredfold, and giving fragments that differ only in H their own sizes, in place of one, moved some onsets by over 200 K, in several functionals alike. The model also assumes that H crowds only H, that bare metal atoms crowd only each other, that a co-reactant's own O, N, halogen, Si, B, Al or Zn species crowd only each other (but for O beside a halide or oxide precursor), and that all the rest crowd each other. In DFT's layers those groups do crowd each other. The assumption stands in for a real layer's defects and for reactions on top of it, so the groups' amounts can add up to more than a real face holds. One further run has a single group."}, "checks_against_measurements": ["This model missed our pass mark against published processes (70% of each outcome right, and temperatures within 50 K, better than guessing their median and 75% in order). So did an earlier version, whose cases guided its changes. It ran at its own doses, on flat faces, and is fitted to no case, but wasn't built blind to any. Growth counted, self-limited or not, at any temperature that the paper tried, unless one foreign solid stayed favoured. The figures are rev-vdW-DF2's. Its new cases are too few for a pass. Of 6 processes that grew the metal, it grew it in 3, but all of those are just old cases with one more dose. In 6 that grew an oxide or a nitride, it grew no metal, but nothing else either. For 7 precursors, its temperatures of decomposition were a mean 219 K from the published ones (42% of the absolute temperature; +162 K with its sign), or 120 K (23%; +40 K) if their carbon can become graphite, against 85 K for guessing their median. Many of the published ones are only upper bounds, and one is disputed. On the old cases, which are no test of the changes, it grew the metal in 19 of the 24 that did (RPBE in 4, and rev-vdW-DF2 in 2 if every adsorbate crowds every other), and wrongly in 3 of the 11 that didn't. It was off by 78 K (16%; +58 K) in 18 lowest reported temperatures of growth, against 47 K for guessing, and by 267 K (50%; +255 K) in 8 of decomposition, or 126 K (24%; +37 K) with graphite, against 86 K. Temperatures outside 50 to 650 °C count as those ends, and without graphite 9 of the 15 precursors didn't decompose below 650 °C. Most of the processes that grew the metal burn the ligands of Ru, Rh or Ir, and none confirms the model's growth from a chloride, or of a silicide or an aluminide.", "The model also missed our pass mark on published processes for Co, Cu, Ni, Pt, W and four nitrides, with no silicide or aluminide among them. They were listed beforehand, but the model was then changed after runs on closely related cycles, and a few weren't calculated. In rev-vdW-DF2 it grew the metal in 13 of 15 that did (7 if every adsorbate crowds every other, and 4 in RPBE), though two of those were only a Cu precursor's own decomposition. The count stayed at 13 until more of nitrogen's steps were added, which made it 14, but that came after these results had been seen, so the gain is no test. It grew the metal in just 2 of 12 more that had been set aside as poorer tests. It grew a conducting nitride in 2 of 10 that did, and only from 450 °C. Of 28 that gave an oxide, another nitride or nothing, it wrongly grew the conductor in 11 (4 with that crowding), and nothing in 14. With O₂ or O₃ as the only co-reactant, all 12 processes of Co, Cu, Ni and W really gave oxides, but it gave the metal in 7. It was off by a mean 122 K (23% of the absolute temperature; +89 K with its sign) in 11 lowest reported temperatures of growth, most of all on the nitrides, against 79 K for guessing their median. In 11 temperatures of decomposition, many only bounds and none on Cu or Ni, it was off by 264 K (51%; +264 K), or 135 K (26%; +84 K) with graphite, against 66 K. Those figures count as 650 °C the 2 that didn't grow below that, and the 7 that didn't decompose (1 with graphite).", "Against the tabulated enthalpies of 26 whole reactions of 12 precursors (halides, carbonyls and RuO₄), for each molecule of precursor, the mean absolute error was 1.57 eV (47% of the mean size) in rev-vdW-DF2, 1.59 (47%) in r²SCAN+rVV10, 1.94 (57%) in optB88-vdW and 1.76 (52%) in RPBE. Every one was too far uphill in every method, so the methods' spread doesn't show this error. VASP repeated three of them in all but RPBE, and was a further 0.05 to 0.36 eV uphill (2% to 13% of the error). In rev-vdW-DF2, 93 differences between them of over 0.3 eV (5.1 on average) were 15% off, and 95% had the right sign. So rev-vdW-DF2 missed our pass mark (0.5 eV and 15%). For 3 that burn two precursors' ligands, the mean absolute error was 5.53 eV (8.9% of the mean size) in rev-vdW-DF2, 4.46 (7.1%) in r²SCAN+rVV10, 5.67 (9.1%) in optB88-vdW and 4.88 (7.8%) in RPBE. So rev-vdW-DF2 missed our pass mark (the same).", "Against 15 barriers of small molecules on Ru, Rh, Ir and NiAl, derived from measurements (three are those of functionals that match molecular beams, one of them RPBE), the mean absolute error was 0.41 eV (46% of the mean size) in rev-vdW-DF2, 0.50 (55%) in r²SCAN+rVV10, 0.35 (39%) in optB88-vdW and 0.16 (18%) in RPBE. On average rev-vdW-DF2 put the 7 from the gas 0.56 eV (77%) too low, the 5 splittings on the surface 0.29 eV (31%) too low and the 3 recombinations 0.28 eV (22%) too high. In rev-vdW-DF2, 29 differences between them of over 0.2 eV (0.87 on average) were 58% off, and 86% had the right sign. So rev-vdW-DF2 missed our pass mark (0.2 eV and 25%, with differences under 50% off and 85% right in sign). RPBE met it. Trends between faces are barely tested. No measured case had a halogen, a precursor or a large ligand, or was on Mo or a silicide.", "Against 9 binding energies of H, O and small molecules on Ru, Rh and Ir, derived from measurements, the mean absolute error was 0.33 eV (29% of the mean size) in rev-vdW-DF2, 0.49 (43%) in r²SCAN+rVV10, 0.33 (29%) in optB88-vdW and 0.29 (25%) in RPBE. In rev-vdW-DF2, all of them were too strong. RPBE's error is mostly that of NH₃ and two alkanes, which it binds too weakly or not at all. In rev-vdW-DF2, 7 differences between them of over 0.2 eV (0.61 on average) were 25% off, and 100% had the right sign. So rev-vdW-DF2 missed our pass mark (0.2 eV and 25%, with differences under 50% off and 85% right in sign). Trends between faces are barely tested. No measured case had a halogen, a precursor or a large ligand, or was on Mo or a compound."], "this_network": {"fragments": 37, "steps": {"with a saddle": 41, "with no saddle on their lowest proposed path": 4, "with an estimated top": 7, "dropped, since a fragment of theirs falls apart by itself": 5}, "layers": 9}, "how_steps_are_given": "Each functional's list is the reaction energy and the barrier (electronic, in eV), and log10 of the rate constant per second at 200, 300 and 400 °C. All are for the bare face, and count from reactants that lie apart, so crowding changes them. A rate is the constant times each reactant's coverage, and a landing's is for one site at its dose's pressure. The bonds and the prefactor are rev-vdW-DF2's, and the prefactor goes with the electronic barrier at 300 °C. The lists of fastest steps rank only scissions, chosen transfers and desorption, and not additions or most other reverse steps, which may be faster.", "cycle": {"simulation": "rev-vdW-DF2's at 400 °C", "outcome": "etching, with solid C favoured", "route": "A closed route for one unit of film, which doesn't run at any useful rate. It's pieced together from the commonest steps in any of that simulation's cycles, with a preference for taking up a co-reactant and for ordinary by-products.", "net": {"reaction": "PtF6(g) + 3 Zn(C2H5)2(g) → Pt(s) + 3 Zn(g) + 6 C2H4(g) + 6 HF(g)", "electronic energy, and free energy at 200, 300 and 400 °C with each gas at 1 bar, in eV": {"rev-vdW-DF2": [-2.38, -9.71, -11.13, -12.55], "r²SCAN+rVV10": [-0.72, -8.04, -9.47, -10.89], "optB88-vdW": [-2.33, -9.65, -11.08, -12.5], "RPBE": [-3.15, -10.47, -11.9, -13.32]}, "agreement": "The functionals agree on the sign at 300 °C, where they differ by up to 2.43 eV, or 22% of its mean size.", "by_other_methods": {"about": "Enthalpy at 298 K, partly from measurement. The gases and the solid's free atoms are in each method, in Gaussians, with rev-vdW-DF2's vibrations. The atoms condense by their elements' measured enthalpies of sublimation (CRC Handbook, 2000), and a compound forms from its elements in rev-vdW-DF2. It has no spin–orbit coupling, whose lowering of a heavy atom would put deposition further downhill. No rate or simulation uses it. Against the tabulated enthalpies of 12 reductions of gaseous halides and oxides by H₂, the mean absolute error was 0.46 eV (20% of the mean size) in ωB97M-V, 0.55 (23%) in ωB97M(2) and 0.35 (15%) in CCSD(T). So ωB97M-V missed our pass mark (0.5 eV and 15%). On the 26 reactions by which the slabs' methods were checked, the mean absolute error was 0.72 eV (21% of the mean size) in ωB97M-V, 0.85 (25%) in ωB97M(2) and 0.32 (9.4%) in CCSD(T). On the 3 that burn ligands, the mean absolute error was 1.68 eV (2.7% of the mean size) in ωB97M-V, 1.68 (2.7%) in ωB97M(2) and 0.32 (2.1%) in CCSD(T) (on the 1 that gave a value). No scored case had Rh or Ir.", "enthalpy_at_25_°C_eV": {"CCSD(T)": -5.08, "ωB97M-V": -5.19, "ωB97M(2)": -4.39}}}, "doses": [{"dose": "PtF6", "sum": "Pt(s) + PtF6(g) → 2 PtF3*", "steps": [{"step": "PtF6(g) → PtF6*", "rev-vdW-DF2": [-3.24, 0.0, 3.7, 3.6, 3.6], "r²SCAN+rVV10": [-4.02, 0.0, 3.7, 3.6, 3.6], "optB88-vdW": [-3.43, 0.0, 3.7, 3.6, 3.6], "RPBE": [-2.19, 0.0, 3.7, 3.6, 3.6]}, {"step": "PtF6* → PtF5* + F*", "rev-vdW-DF2": [-0.27, 0.89, 3.9, 5.5, 6.7], "r²SCAN+rVV10": [-0.34, 0.94, 3.4, 5.1, 6.4], "optB88-vdW": [-0.25, 0.87, 4.1, 5.7, 6.9], "RPBE": [0.0, 0.94, 3.4, 5.1, 6.4], "bonds_at_the_saddle": "Pt–F 2.61 Å", "log10_prefactor": 13.4}, {"step": "PtF5* → PtF4* + F*", "rev-vdW-DF2": [-0.47, 0.52, 7.6, 8.5, 9.2], "r²SCAN+rVV10": [-0.53, 0.6, 6.8, 7.9, 8.6], "optB88-vdW": [-0.47, 0.52, 7.6, 8.6, 9.2], "RPBE": [-0.43, 0.59, 6.8, 7.9, 8.7], "bonds_at_the_saddle": "Pt–F 2.41 Å", "log10_prefactor": 13.1}, {"step": "PtF4* → PtF3* + F*", "rev-vdW-DF2": [-0.02, 0.63, 6.2, 7.3, 8.2], "r²SCAN+rVV10": [0.02, 0.65, 6.0, 7.2, 8.0], "optB88-vdW": [0.05, 0.69, 5.6, 6.9, 7.8], "RPBE": [-0.09, 0.68, 5.6, 6.9, 7.8], "bonds_at_the_saddle": "Pt–F 2.40 Å", "log10_prefactor": 12.9}, {"step": "Pt(s) → Pt*", "reaction_energy_eV": {"rev-vdW-DF2": 1.16, "r²SCAN+rVV10": 1.13, "optB88-vdW": 1.11, "RPBE": 1.03}}, {"step": "Pt* + F* → PtF*", "rev-vdW-DF2": [-0.92, 0.17, 10.7, 11.0, 11.2], "r²SCAN+rVV10": [-0.82, 0.13, 11.1, 11.4, 11.5], "optB88-vdW": [-0.91, 0.17, 10.7, 11.0, 11.2], "RPBE": [-1.07, 0.26, 9.8, 10.3, 10.6], "bonds_at_the_saddle": "Pt–F 4.72 Å", "log10_prefactor": 12.5}, {"step": "PtF* + F* → PtF2*", "rev-vdW-DF2": [0.01, 0.29, 9.1, 9.6, 10.0], "r²SCAN+rVV10": [-0.13, 0.33, 8.7, 9.3, 9.7], "optB88-vdW": [-0.04, 0.26, 9.4, 9.9, 10.2], "RPBE": [0.24, 0.31, 8.9, 9.5, 9.9], "bonds_at_the_saddle": "Pt–F 2.04 Å", "log10_prefactor": 12.2}, {"step": "PtF2* + F* → PtF3*", "rev-vdW-DF2": [-0.32, 0.6, 6.1, 7.2, 8.0], "r²SCAN+rVV10": [-0.26, 0.61, 6.0, 7.1, 7.9], "optB88-vdW": [-0.32, 0.59, 6.2, 7.3, 8.0], "RPBE": [-0.42, 0.71, 4.9, 6.2, 7.2], "bonds_at_the_saddle": "Pt–F 2.33 Å", "log10_prefactor": 12.5}]}, {"dose": "Zn(C2H5)2", "sum": "3 Zn(C2H5)2(g) + 2 PtF3* → 2 Pt(s) + 3 Zn(g) + 6 C2H4(g) + 6 HF(g)", "steps": [{"step": "Zn(C2H5)2(g) → Zn(C2H5)2*", "times": "3", "rev-vdW-DF2": [-1.57, 0.0, 4.9, 4.8, 4.8], "r²SCAN+rVV10": [-1.93, 0.0, 4.9, 4.8, 4.8], "optB88-vdW": [-1.65, 0.0, 4.9, 4.8, 4.8], "RPBE": [-0.33, 0.0, 4.5, 4.1, 3.8]}, {"step": "Zn(C2H5)2* → Zn(C2H5)* + C2H5*, with no saddle by assumption", "times": "3", "note": "Many starts of Zn(C2H5)2* fell apart as they relaxed on the learned potential PET-MAD, so the simulation lets it split and rejoin with no saddle, beside any path that has one. DFT didn't test that.", "reaction_energy_eV": {"rev-vdW-DF2": -1.33, "r²SCAN+rVV10": -1.42, "optB88-vdW": -1.31, "RPBE": -1.36}}, {"step": "PtF3* → PtF2* + F*", "times": "2", "rev-vdW-DF2": [0.32, 0.92, 3.0, 4.7, 5.9], "r²SCAN+rVV10": [0.26, 0.87, 3.6, 5.2, 6.3], "optB88-vdW": [0.32, 0.91, 3.2, 4.8, 6.0], "RPBE": [0.42, 1.13, 0.8, 2.9, 4.3], "bonds_at_the_saddle": "Pt–F 2.33 Å", "log10_prefactor": 12.8}, {"step": "Zn(C2H5)* → Zn* + C2H5*", "times": "3", "note": "Its lowest proposed path had no saddle. Any further barrier is the height of a pose on that path over the lowest one.", "rev-vdW-DF2": [-0.35, 9.7, 10.0, 10.1], "r²SCAN+rVV10": [-0.4, 0.03, 10.8, 10.9, 10.9], "optB88-vdW": [-0.32, 0.17, 9.4, 9.6, 9.8], "RPBE": [0.09, 0.6, 4.8, 5.9, 6.6], "log10_prefactor": 11.2}, {"step": "PtF2* → PtF* + F*", "times": "2", "rev-vdW-DF2": [-0.01, 0.28, 10.3, 10.8, 11.2], "r²SCAN+rVV10": [0.13, 0.45, 8.5, 9.3, 9.9], "optB88-vdW": [0.04, 0.3, 10.1, 10.7, 11.1], "RPBE": [-0.24, 0.06, 12.6, 12.7, 12.8], "bonds_at_the_saddle": "Pt–F 2.04 Å", "log10_prefactor": 13.3}, {"step": "C2H5* → C2H4* + H*", "times": "6", "rev-vdW-DF2": [-0.29, 0.61, 7.0, 7.9, 8.6], "r²SCAN+rVV10": [-0.41, 0.56, 7.6, 8.4, 9.0], "optB88-vdW": [-0.17, 0.73, 5.7, 6.9, 7.7], "RPBE": [-0.06, 0.82, 4.8, 6.1, 7.1], "bonds_at_the_saddle": "C–H 1.53 Å", "log10_prefactor": 13.3}, {"step": "C2H4* → C2H4(g)", "times": "6", "rev-vdW-DF2": [1.49, 1.49, 1.7, 4.3, 6.1], "r²SCAN+rVV10": [1.76, 1.76, -1.2, 1.9, 4.1], "optB88-vdW": [1.46, 1.46, 2.1, 4.6, 6.4], "RPBE": [0.72, 0.72, 10.0, 11.2, 12.0], "log10_prefactor": 17.5}, {"step": "PtF* + H* → Pt* + HF*", "times": "2", "note": "Its top is the highest of several saddles.", "rev-vdW-DF2": [0.43, 0.51, 6.8, 7.7, 8.4], "r²SCAN+rVV10": [0.52, 0.56, 6.2, 7.2, 8.0], "optB88-vdW": [0.38, 0.44, 7.4, 8.3, 8.8], "RPBE": [0.33, 0.6, 5.8, 6.9, 7.7], "bonds_at_the_saddle": "Pt–F 2.07 Å, F–H 1.43 Å", "log10_prefactor": 12.2}, {"step": "F* + H* → HF*", "times": "4", "rev-vdW-DF2": [-0.49, 0.27, 9.8, 10.3, 10.7], "r²SCAN+rVV10": [-0.3, 0.38, 8.5, 9.3, 9.8], "optB88-vdW": [-0.53, 0.24, 10.1, 10.5, 10.8], "RPBE": [-0.74, 0.28, 9.7, 10.2, 10.6], "bonds_at_the_saddle": "F–H 1.50 Å", "log10_prefactor": 12.6}, {"step": "HF* → HF(g)", "times": "6", "rev-vdW-DF2": [0.17, 0.17, 11.4, 11.6, 11.7], "r²SCAN+rVV10": [0.24, 0.24, 10.7, 11.0, 11.2], "optB88-vdW": [0.19, 0.19, 11.2, 11.4, 11.5], "RPBE": [0.03, 0.03, 12.9, 12.9, 12.8], "log10_prefactor": 13.1}, {"step": "Zn* → Zn(g)", "times": "3", "rev-vdW-DF2": [1.98, 1.98, -6.5, -3.0, -0.4], "r²SCAN+rVV10": [2.53, 2.53, -12.4, -7.8, -4.5], "optB88-vdW": [1.93, 1.93, -6.0, -2.5, 0.0], "RPBE": [1.48, 1.48, -1.2, 1.4, 3.3], "log10_prefactor": 14.4}, {"step": "Pt* → Pt(s)", "times": "2", "reaction_energy_eV": {"rev-vdW-DF2": -1.16, "r²SCAN+rVV10": -1.13, "optB88-vdW": -1.11, "RPBE": -1.03}}]}]}, "competing_reactions": {"fastest_steps_of_each_reactant_and_ligand": {"PtF6*": [{"step": "PtF6* + Zn* → PtF5* + ZnF*", "note": "Its lowest proposed path had no saddle. Any further barrier is the height of a pose on that path over the lowest one.", "rev-vdW-DF2": [-1.43, 0.0, 13.0, 13.1, 13.1], "r²SCAN+rVV10": [-1.53, 0.0, 13.0, 13.1, 13.1], "optB88-vdW": [-1.43, 0.0, 13.0, 13.1, 13.1], "RPBE": [-1.4, 0.0, 13.0, 13.1, 13.1], "log10_prefactor": 13.1}, {"step": "PtF6* + Zn(C2H5)* → PtF5* + Zn(C2H5)F*", "note": "Its top isn't a converged saddle, but is held where a learned potential's was. In DFT further bonds parted beyond its top.", "rev-vdW-DF2": [-0.59, 0.0, 13.0, 13.1, 13.1], "r²SCAN+rVV10": [-0.7, 0.0, 13.0, 13.1, 13.1], "optB88-vdW": [-0.61, 0.0, 13.0, 13.1, 13.1], "RPBE": [-0.16, 0.46, 6.2, 7.0, 7.6], "log10_prefactor": 13.1}, {"step": "PtF6* + H* → PtF5* + HF*", "note": "Its top isn't a converged saddle, but is held where a learned potential's was.", "rev-vdW-DF2": [-0.76, 0.47, 8.3, 9.1, 9.7], "r²SCAN+rVV10": [-0.64, 0.62, 6.7, 7.8, 8.6], "optB88-vdW": [-0.78, 0.45, 8.5, 9.3, 9.9], "RPBE": [-0.73, 0.44, 8.6, 9.4, 9.9], "log10_prefactor": 13.3}, {"step": "PtF6* → PtF6(g)", "rev-vdW-DF2": [3.24, 3.24, -16.8, -11.0, -6.9], "r²SCAN+rVV10": [4.02, 4.02, -25.1, -17.8, -12.7], "optB88-vdW": [3.43, 3.43, -18.8, -12.6, -8.3], "RPBE": [2.19, 2.19, -5.6, -1.7, 1.0], "log10_prefactor": 17.5}], "Zn(C2H5)2*": [{"step": "Zn(C2H5)2* → Zn(C2H5)* + C2H5*", "rev-vdW-DF2": [-1.33, 0.02, 12.3, 12.3, 12.3], "r²SCAN+rVV10": [-1.42, 0.01, 12.4, 12.4, 12.4], "optB88-vdW": [-1.31, 0.03, 12.2, 12.2, 12.3], "RPBE": [-1.36, 0.04, 12.1, 12.1, 12.2], "bonds_at_the_saddle": "Zn–C 2.12 Å", "log10_prefactor": 12.5}, {"step": "Zn(C2H5)2* → Zn(C2H5)2(g)", "rev-vdW-DF2": [1.57, 1.57, 0.2, 2.9, 4.8], "r²SCAN+rVV10": [1.93, 1.93, -3.7, -0.3, 2.1], "optB88-vdW": [1.65, 1.65, -0.7, 2.2, 4.2], "RPBE": [0.33, 0.33, 13.0, 13.1, 13.1], "log10_prefactor": 16.7}], "C2H5*": [{"step": "C2H5* → C2H4* + H*", "values": "as above"}, {"step": "C2H5* → CH3CH* + H*", "rev-vdW-DF2": [-0.01, 0.71, 6.2, 7.3, 8.1], "r²SCAN+rVV10": [-0.13, 0.64, 6.9, 7.9, 8.6], "optB88-vdW": [0.13, 0.83, 4.8, 6.2, 7.2], "RPBE": [0.19, 0.87, 4.4, 5.8, 6.8], "bonds_at_the_saddle": "C–H 1.51 Å", "log10_prefactor": 13.5}, {"step": "C2H5* → CH2* + CH3*", "rev-vdW-DF2": [0.23, 1.62, -3.6, -0.7, 1.4], "r²SCAN+rVV10": [0.13, 1.62, -3.7, -0.8, 1.3], "optB88-vdW": [0.28, 1.72, -4.7, -1.6, 0.6], "RPBE": [0.36, 1.81, -5.7, -2.4, -0.1], "bonds_at_the_saddle": "C–C 1.91 Å", "log10_prefactor": 13.5}]}, "the_precursor_alone": {"about": "One dose and purge of the precursor on the clean face at 400 °C, in rev-vdW-DF2's simulation.", "gases_given_off_less_taken_up_per_nm2": {"PtF6(g)": -9.5, "PtF4(g)": 8.7, "PtF5(g)": 1.8, "F2(g)": 0.99, "F(g)": 0.069}, "left_on_each_nm2": {"PtF3*": 2.5, "F*": 1.5, "PtF4*": 0.61, "PtF*": 0.083}, "doubt": "For its gases to leave at 400 °C, the model's crowding has to weaken their binding: F2's by at least 1.7 eV. On a real face they may stay, or react in another way.", "one_of_its_routes": "1/4 Pt(s) + PtF6(g) → PtF5(g) + 1/4 PtF4(g)", "steps": [{"step": "PtF6(g) → PtF6*", "values": "as above"}, {"step": "PtF6* → PtF5* + F*", "values": "as above"}, {"step": "PtF5* → PtF5(g)", "rev-vdW-DF2": [3.57, 3.57, -19.2, -12.8, -8.3], "r²SCAN+rVV10": [4.24, 4.24, -26.5, -18.8, -13.4], "optB88-vdW": [3.69, 3.69, -20.6, -13.9, -9.3], "RPBE": [2.23, 2.23, -5.0, -1.1, 1.7], "log10_prefactor": 18.6}, {"step": "Pt(s) → Pt*", "times": "1/4", "values": "as above"}, {"step": "Pt* + F* → PtF*", "times": "1/4", "values": "as above"}, {"step": "PtF* + F* → PtF2*", "times": "1/4", "values": "as above"}, {"step": "PtF2* + F* → PtF3*", "times": "1/4", "values": "as above"}, {"step": "PtF3* + F* → PtF4*", "times": "1/4", "rev-vdW-DF2": [0.02, 0.65, 5.4, 6.6, 7.4], "r²SCAN+rVV10": [-0.02, 0.63, 5.6, 6.8, 7.6], "optB88-vdW": [-0.05, 0.64, 5.6, 6.7, 7.6], "RPBE": [0.09, 0.77, 4.1, 5.5, 6.6], "bonds_at_the_saddle": "Pt–F 2.40 Å", "log10_prefactor": 12.3}, {"step": "PtF4* → PtF4(g)", "times": "1/4", "rev-vdW-DF2": [2.74, 2.74, -11.7, -6.8, -3.4], "r²SCAN+rVV10": [3.36, 3.36, -18.2, -12.2, -7.9], "optB88-vdW": [2.87, 2.87, -13.0, -7.9, -4.3], "RPBE": [1.48, 1.48, 1.7, 4.3, 6.1], "log10_prefactor": 17.3}]}, "by_thermodynamics": {"about": "Each reactant's most favourable overall reaction by itself or with the film, whatever its rate, among the calculated solids and this network's gases, by rev-vdW-DF2's free energy at 300 °C.", "PtF6": {"reaction": "1/2 Pt(s) + PtF6(g) → 3/2 PtF4(s)", "electronic energy, and free energy at 200, 300 and 400 °C with each gas at 1 bar, in eV": {"rev-vdW-DF2": [-2.08, -0.97, -0.75, -0.54], "r²SCAN+rVV10": [-2.85, -1.74, -1.52, -1.31], "optB88-vdW": [-2.51, -1.4, -1.18, -0.97], "RPBE": [-0.98, 0.13, 0.35, 0.56]}, "agreement": "The functionals disagree on the sign at 300 °C, where they differ by up to 1.87 eV, or 197% of its mean size."}, "Zn(C2H5)2": {"reaction": "3 Pt(s) + Zn(C2H5)2(g) → Pt3Zn(s) + 3/2 C(s) + 5/2 CH4(g)", "electronic energy, and free energy at 200, 300 and 400 °C with each gas at 1 bar, in eV": {"rev-vdW-DF2": [-3.53, -4.3, -4.43, -4.57], "r²SCAN+rVV10": [-3.92, -4.68, -4.82, -4.96], "optB88-vdW": [-3.54, -4.3, -4.44, -4.58], "RPBE": [-3.12, -3.89, -4.02, -4.16]}, "agreement": "The functionals agree on the sign at 300 °C, where they differ by up to 0.80 eV, or 18% of its mean size."}}, "decomposition_in_the_gas": {"method": "Single points in Gaussian bases in our DFT code, on PBE0-D3(BJ) structures, for the single steps that a search with the learned potential OrbMol-v2 found likeliest. Saddles have transition-state theory's rates, and bonds that break without one a ceiling, from rejoining at every collision. The rates are for 10 Pa of the vapour in 100 Pa of N2, and are forward ones alone, so less is lost where the products rejoin. Surfaces, chains and routes of several steps aren't counted, and can be far faster. Against 5 measured rates of silanes' and aluminium alkyls' eliminations at high pressure, the rates were off by a mean factor of 18.1 in ωB97M-V, 19.8 in PBE0-D3(BJ) and 86.0 in r²SCAN-D4. As free-energy barriers, in ωB97M-V, 8 differences between them of over 0.2 eV (0.68 on average) were 29% off, and 100% had the right sign. So ωB97M-V missed our pass mark (tenfold, with differences under 50% off and 85% right in sign). No transition metal's rate was checked, nor the slowing at low pressure. These rates aren't in the simulation.", "PtF6": {"fastest_at_400_°C": "PtF6 → PtF5 + F", "log10 of a ceiling on the calculated channels' forward rate per second at 200, 300 and 400 °C": {"ωB97M-V": [-3.0, -0.1, 1.7], "PBE0-D3(BJ)": [-5.3, -1.9, 0.3], "r²SCAN-D4": [-11.3, -6.4, -3.2], "ωB97M(2)": [-4.5, -1.3, 0.8], "CCSD(T)": [-3.0, -0.2, 1.7]}}, "Zn(C2H5)2": {"fastest_at_400_°C": "Zn(C2H5)2 → Zn(C2H5) + C2H5", "doubts": ["The total lacks Zn(C2H5)2 → Zn(CH3CH) + C2H6, which has no rate but may be faster."], "log10 of a ceiling on the calculated channels' forward rate per second at 200, 300 and 400 °C": {"ωB97M-V": [-8.5, -4.7, -1.7], "PBE0-D3(BJ)": [-8.0, -4.0, -0.7], "r²SCAN-D4": [-6.4, -2.9, 0.0], "ωB97M(2)": [-8.7, -5.0, -2.1], "CCSD(T)": [-8.4, -4.7, -2.1]}}}}, "simulated_growth": {"about": "Simulated every 25 °C. Growth is the metal's atoms a nm² in the last cycle, and counts from 0.15. It's unlimited, as in chemical vapour deposition, if it's over 30 or if a dose of the precursor by itself still deposits over a quarter as much after 200 to 1,900 s of it, on the shared steps, which lack any traps or routes that this cycle's add. That deposit may then still be changing, by tenfold or more. What one reactant deposits otherwise is named at about that share, and etching is a net loss of the metal. Such rates assume an endless supply of gas. Self-limited growth needn't be saturated, since the cycle may clear the residues that stop a reactant by itself. A window is where growth is self-limited, the metal's share of the deposit is within 9 at.% of the film's, the precursor doesn't go on depositing with its residues, and no foreign solid is named. One is named only if it's favoured at the end of every dose (in unlimited growth, of the precursor's), among the elements and the incomplete set of compounds, nearly all binary, that were calculated. The face also has to hold over one atom a nm² of each of its foreign elements, even if only in whole ligands, so a solid may be favoured within a window too. Of several, the one that gains most for each of its atoms is named, though another may be more stable. Where the cycles swing, and no solid passes that test in all of them, one that passes it in over half of them is named. All four functionals put every checked deposition from a halide, a carbonyl or RuO4 too far uphill, by about half of its enthalpy's mean size, so a lack of growth, or etching, may be false even where they agree.", "doubt": "PtF4 or PtF5 or Zn or ZnF2 leaves as fast as its vapour pressure in the model allows at 50 to 75 and 275 to 350 °C in rev-vdW-DF2; 175 to 200 and 400 to 650 °C in r²SCAN+rVV10; 125 to 150 and 300 to 375 °C in optB88-vdW. That rate is an upper bound, and the pressure can be several powers of ten off, so any etching, onset or end of growth there is unsure. At 125 and 300 °C in optB88-vdW the cycles don't settle, but swing, and their mean is given. Such swings need the model's uniform layer, and may not be real. Near or below the simulated amounts of CHC*, DFT's layers rebuild the face or react, so their saturation is unsure, and a real face may go on reacting.", "rev-vdW-DF2": {"outcomes": {"50 °C": "no growth of Pt, with solid PtZn favoured", "75 to 350 °C": "no growth of Pt, with solid C favoured", "375 to 650 °C": "etching, with solid C favoured"}, "°C": [100, 150, 200, 250, 300, 350, 400], "Pt in a cycle": [0, 0, 0, 0, -0.073, 0, -2.5], "Pt from the precursor alone": [0, 0, 0, 0, 0, -4.3, -4.1], "where_the_layer_swings_from_cycle_to_cycle_so_that_the_last_ones'_mean_is_given": "275 °C", "at_350_°C_where_the_cycles_give_no_growth": {"left_on_each_nm2": {"C*": 2.3, "Zn*": 2.0, "CH2C*": 1.4, "CHC*": 0.63}, "most_limiting_step": "PtF* + H* → Pt* + HF*, in the dose and purge of PtF6. Its barrier on the bare face is 0.51 eV. Made ten times faster both ways, it raises the growth a few cycles later from 0.0011 to 0.015, the most of 47 tried that pile up no residue. Over the last 20 of 200 more cycles the mean growth is 0.015 with that haste, and 0.0011 without. It makes a bare adatom, which real growth may not need."}}, "r²SCAN+rVV10": {"outcomes": {"50 to 75 °C": "no growth of Pt, with solid PtZn favoured; the co-reactant by itself, from the clean face, goes on depositing its own metal", "100 °C": "no growth of Pt, with solid C favoured; the co-reactant by itself, from the clean face, goes on depositing its own metal", "125 to 200 °C": "the cycles deposit an excess of the co-reactant's metal, off the film's composition, with solid C favoured; the co-reactant by itself, from the clean face, goes on depositing its own metal", "225 to 350 °C": "no growth of Pt, with solid C favoured; the co-reactant by itself, from the clean face, goes on depositing its own metal", "375 to 500 °C": "etching, with solid C favoured; the co-reactant by itself, from the clean face, goes on depositing its own metal", "525 °C": "the cycles deposit an excess of the co-reactant's metal, off the film's composition, with solid C favoured; the co-reactant by itself, from the clean face, goes on depositing its own metal", "550 to 625 °C": "etching, with solid C favoured; the co-reactant by itself, from the clean face, goes on depositing its own metal", "650 °C": "etching, with solid C favoured"}, "°C": [100, 150, 200, 250, 300, 350, 400], "Pt in a cycle": [0, 1.7, 1.8, 0, 0, -0.071, -0.68], "Zn in a cycle": [-0.0062, 1600, 13000, 0, 0, 0, 1800000], "Pt from the precursor alone": [0, 0, 0, 0, 0, -4.1, -4.1], "atoms from Zn(C2H5)2 alone, in one dose after a long exposure of the clean face": [120, 1600, 13000, 75000, 290000, 780000, 1800000], "still_changing_in_the_last_cycle": "100 °C", "at_100_°C_where_the_cycles_give_no_growth": {"left_on_each_nm2": {"Zn*": 15, "ZnF*": 4.7, "PtF3*": 3.4, "CH2C*": 1.7}, "most_limiting_step": "The face is still slowly filling with F, of which the doses remove less than they bring."}}, "optB88-vdW": {"outcomes": {"50 to 75 °C": "no growth of Pt, with solid PtZn favoured", "100 to 125 °C": "no growth of Pt, with solid C favoured", "150 °C": "self-limited growth, with solid C favoured", "175 to 325 °C": "no growth of Pt, with solid C favoured", "350 to 650 °C": "etching, with solid C favoured"}, "°C": [100, 150, 200, 250, 300, 350, 400], "Pt in a cycle": [0, 0.34, 0, 0, -0.027, -0.38, -2.6], "Pt from the precursor alone": [0, 0, 0, 0, -4.0, -4.2, -4.2], "where_the_layer_swings_from_cycle_to_cycle_so_that_the_last_ones'_mean_is_given": "125 and 300 °C", "at_125_°C_where_the_cycles_give_no_growth": {"left_on_each_nm2": {"Zn*": 11, "CH2C*": 5.5, "ZnF*": 3.2, "Zn(C2H5)*": 1.5}}}, "RPBE": {"outcomes": {"50 to 225 °C": "no growth of Pt, with solid C favoured", "250 to 650 °C": "etching, with solid C favoured"}, "°C": [100, 150, 200, 250, 300, 350, 400], "Pt in a cycle": [0, 0, 0, -0.32, -110, -1500, -12000], "Pt from the precursor alone": [0, 0, -0.11, -10, -220, -3400, -47000], "at_225_°C_where_the_cycles_give_no_growth": {"left_on_each_nm2": {"CH2C*": 5.4, "Zn(C2H5)*": 2.2, "Zn*": 0.7}}}, "rev-vdW-DF2, if every adsorbate crowds every other": {"50 to 75 °C": "no growth of Pt", "100 to 150 °C": "no growth of Pt, with solid C favoured", "175 to 275 °C": "no growth of Pt", "300 °C": "no growth of Pt, with solid C favoured", "325 °C": "etching, with solid C favoured", "350 °C": "no growth of Pt, with solid C favoured", "375 to 650 °C": "etching, with solid C favoured"}, "rev-vdW-DF2, if a metal atom can join or leave the film with one halogen, as at a kink": {"50 °C": "no growth of Pt, with solid PtZn favoured", "75 to 100 °C": "no growth of Pt, with solid C favoured", "125 to 650 °C": "etching, with solid C favoured"}}, "one_simulated_cycle": {"about": "Cycle 3 of rev-vdW-DF2's simulation at 400 °C, on each nm². Only the largest amounts are given.", "doses": [{"dose": "PtF6", "gases_given_off_less_taken_up": {"PtF4(g)": 7.8, "PtF6(g)": -7.0, "PtF5(g)": 1.7, "F2(g)": 0.85, "ZnF2(g)": 0.2, "HF(g)": 0.11, "F(g)": 0.073}, "left_after_its_purge": {"C*": 4.0, "C2*": 0.29}}, {"dose": "Zn(C2H5)2", "gases_given_off_less_taken_up": {"C2H4(g)": 2100000, "Zn(C2H5)2(g)": -1400000, "Zn(g)": 1400000, "H2(g)": 1000000, "C2H6(g)": 570000, "C2H2(g)": 200000, "CH4(g)": 4.8}, "left_after_its_purge": {"C*": 3.9, "C2*": 0.23, "Zn*": 0.2, "CHC*": 0.071}}]}, "simulated_window_up_to_400_°C": {"rev-vdW-DF2": "none", "r²SCAN+rVV10": "none", "optB88-vdW": "none", "RPBE": "none", "agreement": "No functional has one.", "rev-vdW-DF2, if every adsorbate crowds every other": "none", "rev-vdW-DF2, if a metal atom can join or leave the film with one halogen, as at a kink": "none", "self-limited growth, without the window's other conditions": {"rev-vdW-DF2": "none", "r²SCAN+rVV10": "none", "optB88-vdW": "150 °C", "RPBE": "none"}}}